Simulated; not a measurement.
{"material": "Hf₃Rh₅ on β-Ga₂O₃(100)", "family": "contacts to zinc oxide and gallium oxide", "design": {"semiconductor": "beta-Ga2O3", "face": "(100)", "contact": "Hf3Rh5"}, "name": "Hf₃Rh₅ on β-Ga₂O₃(100)", "semiconductor": "beta-Ga2O3", "semiconductor_face": "(100)", "contact": "Hf3Rh5", "contact_structure": "relaxed from COD 1523697", "contact_space_group": "Pbam", "spin": "none, so any magnetic order is left out", "terminating_element": null, "segregated_element": null, "method": "Periodic cells of alternating semiconductor and contact, each with two interfaces and its own orientation of the contact, which takes the strain. The learned potential PET-MAD chose each cell's endings and arrangement. The DFT code then relaxed all but the semiconductor's middle in r²SCAN (PAW, 480 eV). A barrier joins r²SCAN's Fermi level to the bulk's HSE06 band edges through the electrostatic potential in that middle. It and the interface energy are means of the cell's two interfaces. The interface energy is against the bulk semiconductor and the strained contact, whose strain energy is the learned potential's, at the chemical potentials given, which are in the middle of any range that is left free, and against the pure element for any added atoms. That with no reservoir has each cell at the potentials that favour it least, of those that the two crystals allow. A relaxation has settled once its forces are under 0.12 eV/Å and the next step promises under 0.03 eV, or once they are under 0.35 eV/Å and two steps have gained under 0.03 eV.", "check_against_measurements": {"summary": "This method failed its comparison with measurements on such contacts. Against published electron barriers of 28 contacts on ZnO and β-Ga₂O₃, it was 0.57 eV off (root mean square), and 0.28 eV too low on average. The difference between two contacts was 0.75 eV off, which is worse than the 0.25 eV of predicting none, as it makes barriers vary with the metal far more than measured ones do. Compounds and interface energies are unchecked. That comparison came before the search was made to favour stoichiometric faces, and a rerun of most of its cases was still worse than predicting none. The calculated gaps of ZnO and β-Ga₂O₃ are only 2.50 and 4.19 eV, against a measured 3.35 (as quoted in Allen's thesis, University of Canterbury, 2008) and 4.88 (as quoted by Mock et al., Physical Review B 96, 245205, 2017), so hole barriers are probably too low. So these values are this method's, and aren't known to be a real contact's.", "properties": {}}, "notes": ["every interface is clean and at 0 K; the search lets the outer 3 to 4 Å of each crystal mix, which for a reactive metal can take up most or all of the contact, as that may be only 11 Å thick", "the search is short and can miss the lowest arrangement, and the barriers have no image lowering or band bending", "the k-mesh is shifted to leave out the zone's centre, so states at a band's very edge aren't sampled; a negative barrier means that the Fermi level lies in the band, and its size is rough", "in choosing the cells, any more or less O than a stoichiometric face has was priced at whichever end of the semiconductor's range of chemical potentials favours it least"], "caution": "Some of these results are doubtful; see the notes after them.", "electron_barrier_eV": 0.32, "hole_barrier_eV": 3.86, "hse06_band_gap_eV": 4.19, "interface_energy_J_per_m2": -1.51, "interface_energy_with_no_reservoir_J_per_m2": 0.28, "values_are": "means over the cells", "cells_without_a_result": 0, "barrier_standard_error_eV": 0.19, "barrier_standard_error_is": "from the 0.27 eV by which such a contact's cells usually scatter", "chemical_potentials_against_the_elements_eV": {"Ga": -2.61, "O": -1.74, "Hf": -1.26, "Rh": -0.76}, "cells": [{"contact_face": "(010)", "contact_strains_percent": [4.1, -5.0], "area_angstrom2": 70.6, "formula": "Ga72Hf36O112Rh51", "electron_barrier_eV": 0.37, "hole_barrier_eV": 3.82, "interface_energy_J_per_m2": -1.3, "rough_electron_barriers_at_the_semiconductors_upper_and_lower_faces_from_the_field_in_its_middle_eV": [0.67, 0.07], "k_mesh": [6, 2, 1], "largest_force_eV_per_angstrom": 0.073, "relaxation_settled": true, "thickest_mixed_layer_angstrom": 2.5, "contact_atoms": 87, "contact_atoms_over_3.6_angstrom_from_the_semiconductors": 57, "structure_from_the_learned_potential": {"lattice_angstrom": [[0.0, 5.808, 0.0], [-12.153, 0.0, 0.0], [2.526, -0.042, 48.454]], "species": ["Rh", "Rh", "Rh", "Hf", "Hf", "Hf", "Rh", "Rh", "Rh", "Rh", "Rh", "Rh", "Ga", "Ga", "Ga", "Ga", "Hf", "Hf", "Hf", "O", "O", "Hf", "Hf", "O", "O", "O", "O", "O", "O", "O", "O", "O", "O", "O", "O", "O", "O", "Ga", "Ga", "Ga", "Ga", "Ga", "Ga", "Ga", "Ga", "O", "O", "O", "O", "O", "O", "O", "O", "Ga", "Ga", "Ga", "Ga", "Ga", "Ga", "Ga", "Ga", "O", "O", "O", "O", "O", "O", "O", "O", "O", "O", "O", "O", "O", "O", "O", "O", "Ga", "Ga", "Ga", "Ga", "Ga", "Ga", "Ga", "Ga", "O", "O", "O", "O", "O", "O", "O", "O", "Ga", "Ga", "Ga", "Ga", "Ga", "Ga", "Ga", "Ga", "O", "O", "O", "O", "O", "O", "O", "O", "O", "O", "O", "O", "O", "O", "O", "O", "Ga", "Ga", "Ga", "Ga", "Ga", "Ga", "Ga", "Ga", "O", "O", "O", "O", "O", "O", "O", "O", "Ga", "Ga", "Ga", "Ga", "Ga", "Ga", "Ga", "Ga", "O", "O", "O", "O", "O", "O", "O", "O", "O", "O", "O", "O", "O", "O", "O", "O", "Ga", "Ga", "Ga", "Ga", "Ga", "Ga", "Ga", "Ga", "O", "O", "O", "O", "O", "O", "O", "O", "Ga", "Ga", "Ga", "Ga", "Ga", "Ga", "Ga", "Ga", "O", "O", "O", "O", "O", "O", "O", "O", "O", "O", "O", "O", "O", "O", "O", "O", "Hf", "Hf", "Hf", "Hf", "Ga", "Ga", "Ga", "Ga", "Rh", "Rh", "Rh", "Rh", "Rh", "Rh", "Hf", "Hf", "Hf", "Rh", "Rh", "Rh", "Hf", "Hf", "Hf", "Rh", "Rh", "Rh", "Rh", "Rh", "Rh", "Hf", "Hf", "Hf", "Rh", "Rh", "Rh", "Rh", "Rh", "Rh", "Hf", "Hf", "Hf", "Rh", "Rh", "Rh", "Hf", "Hf", "Hf", "Rh", "Rh", "Rh", "Rh", "Rh", "Rh", "Hf", "Hf", "Hf", "Rh", "Rh", "Rh", "Rh", "Rh", "Rh", "Hf", "Hf", "Hf", "Rh", "Rh", "Rh", "Hf", "Hf", "Hf", "Rh", "Rh", "Rh"], "cartesian_positions_angstrom": [[-3.51, 4.14, -17.943], [-11.669, 4.152, -17.944], [-7.585, 4.227, -17.611], [-7.587, 1.527, -17.225], [-11.559, 1.505, -17.168], [-3.614, 1.504, -17.162], [-5.609, -0.06, -16.194], [-9.566, -0.063, -16.19], [-1.51, 0.036, -16.215], [-5.59, 3.037, -16.157], [-9.59, 3.034, -16.16], [-1.512, 2.848, -16.002], [-3.503, 4.374, -15.595], [-11.673, 4.366, -15.594], [-5.822, 1.584, -14.308], [-9.356, 1.584, -14.307], [-7.594, 4.354, -13.461], [-1.516, 4.383, -13.536], [-1.518, 1.494, -13.477], [-6.117, 5.782, -13.182], [-9.069, 5.783, -13.178], [-4.511, 4.534, -13.069], [-10.676, 4.538, -13.069], [-2.929, 0.032, -12.998], [-0.105, 0.035, -13.001], [-6.045, 3.023, -12.866], [-9.144, 3.022, -12.868], [-2.963, 2.987, -12.85], [-0.071, 2.987, -12.85], [-7.594, 4.236, -11.168], [-1.519, 1.554, -11.084], [-4.524, 4.304, -11.013], [-1.518, 4.205, -11.052], [-10.665, 4.303, -11.013], [-7.596, 1.568, -10.969], [-4.544, 1.634, -10.929], [-10.645, 1.633, -10.928], [-6.107, 2.753, -10.848], [-9.086, 2.754, -10.848], [-3.021, 2.84, -10.812], [-0.017, 2.838, -10.812], [-7.594, 5.761, -10.071], [-1.517, -0.037, -10.06], [-4.548, 0.067, -9.948], [-10.64, 0.066, -9.948], [-3.003, 0.045, -8.999], [-6.101, 0.009, -9.012], [-0.032, 0.044, -8.999], [-9.087, 0.009, -9.011], [-6.084, 2.936, -8.942], [-9.108, 2.935, -8.942], [-3.021, 2.915, -8.916], [-0.016, 2.914, -8.916], [-4.562, 2.929, -7.871], [-10.629, 2.928, -7.87], [-7.596, 2.921, -7.864], [-1.519, 2.928, -7.828], [-3.034, 5.747, -7.03], [-6.084, 5.739, -7.037], [-9.107, 5.739, -7.036], [-0.004, 5.747, -7.03], [-10.635, 4.543, -7.024], [-4.554, 4.544, -7.025], [-1.519, 4.537, -6.978], [-7.595, 4.524, -6.992], [-4.562, 1.339, -6.923], [-10.628, 1.339, -6.922], [-7.595, 1.337, -6.909], [-1.518, 1.339, -6.89], [-3.046, 0.154, -5.068], [0.009, 0.154, -5.068], [-9.117, 0.152, -5.074], [-6.074, 0.152, -5.074], [-3.038, 2.77, -4.931], [0.0, 2.77, -4.931], [-9.115, 2.77, -4.931], [-6.076, 2.77, -4.931], [-1.519, 1.561, -4.864], [-10.634, 1.561, -4.864], [-7.596, 1.561, -4.864], [-4.557, 1.561, -4.864], [-3.038, 4.38, -4.054], [0.0, 4.38, -4.054], [-9.115, 4.38, -4.054], [-6.076, 4.38, -4.054], [-1.519, 4.423, -3.02], [-10.634, 4.423, -3.02], [-7.596, 4.423, -3.02], [-4.557, 4.423, -3.02], [-1.519, 1.426, -2.931], [-10.634, 1.426, -2.931], [-7.596, 1.426, -2.931], [-4.557, 1.426, -2.931], [0.0, 1.469, -1.897], [-9.115, 1.469, -1.897], [-6.076, 1.469, -1.897], [-3.038, 1.469, -1.897], [-1.519, 4.288, -1.087], [-10.634, 4.288, -1.087], [-7.596, 4.288, -1.087], [-4.557, 4.288, -1.087], [0.0, 3.079, -1.02], [-9.115, 3.079, -1.02], [-6.076, 3.079, -1.02], [-3.038, 3.079, -1.02], [0.0, 5.69, -0.913], [-9.115, 5.69, -0.913], [-6.076, 5.69, -0.913], [-3.038, 5.69, -0.913], [-1.519, 4.504, 0.913], [-10.634, 4.504, 0.913], [-7.596, 4.504, 0.913], [-4.557, 4.504, 0.913], [-1.519, 1.308, 1.02], [-10.634, 1.308, 1.02], [-7.596, 1.308, 1.02], [-4.557, 1.308, 1.02], [0.0, 0.099, 1.087], [-9.115, 0.099, 1.087], [-6.076, 0.099, 1.087], [-3.038, 0.099, 1.087], [-1.519, 2.918, 1.897], [-10.634, 2.918, 1.897], [-7.596, 2.918, 1.897], [-4.557, 2.918, 1.897], [0.0, 2.961, 2.931], [-9.115, 2.961, 2.931], [-6.076, 2.961, 2.931], [-3.038, 2.961, 2.931], [0.0, 5.772, 3.02], [-9.115, 5.772, 3.02], [-6.076, 5.772, 3.02], [-3.038, 5.772, 3.02], [-10.634, 0.006, 4.054], [-7.596, 0.006, 4.054], [-4.557, 0.006, 4.054], [-1.519, 0.006, 4.054], [0.0, 2.826, 4.864], [-9.115, 2.826, 4.864], [-6.076, 2.826, 4.864], [-3.038, 2.826, 4.864], [-10.634, 1.616, 4.931], [-7.596, 1.616, 4.931], [-4.557, 1.616, 4.931], [-1.519, 1.616, 4.931], [-10.633, 4.23, 5.058], [-7.596, 4.23, 5.058], [-4.556, 4.232, 5.061], [-1.52, 4.232, 5.062], [-9.115, 3.042, 6.901], [-0.01, 3.048, 6.895], [-3.038, 3.054, 6.902], [-6.066, 3.048, 6.895], [-9.116, 5.639, 6.981], [-0.012, 5.664, 6.966], [-3.039, 5.671, 6.972], [-6.066, 5.664, 6.966], [-10.653, 4.453, 7.021], [-7.58, 4.453, 7.02], [-4.55, 4.459, 7.041], [-1.529, 4.459, 7.042], [-9.114, 1.444, 7.829], [-0.015, 1.459, 7.845], [-6.059, 1.459, 7.844], [-3.037, 1.465, 7.854], [-10.637, 1.426, 8.888], [-7.59, 1.425, 8.888], [-4.549, 1.457, 8.918], [-1.525, 1.458, 8.918], [-10.673, 4.354, 8.969], [-7.557, 4.354, 8.969], [-4.543, 4.402, 9.013], [-1.534, 4.402, 9.014], [-6.063, 4.404, 10.035], [-0.014, 4.405, 10.036], [-9.115, 4.317, 9.902], [-3.039, 4.423, 10.061], [-10.657, 1.593, 10.78], [-7.574, 1.593, 10.779], [-4.55, 1.609, 10.833], [-1.528, 1.61, 10.834], [-9.116, 2.745, 10.867], [-6.072, 2.782, 10.912], [-0.006, 2.782, 10.912], [-3.039, 2.798, 10.944], [-9.116, 0.024, 10.988], [-6.034, 0.149, 11.086], [-0.043, 0.149, 11.087], [-3.038, 0.149, 11.162], [-10.529, 1.302, 12.745], [-7.699, 1.301, 12.743], [-4.587, 1.439, 12.889], [-1.486, 1.439, 12.89], [-7.45, 4.382, 12.934], [-10.777, 4.381, 12.932], [-1.535, 4.522, 13.41], [-4.538, 4.522, 13.414], [-6.095, 5.876, 13.34], [-12.132, 5.876, 13.341], [-9.114, -0.295, 13.06], [-3.037, 5.926, 13.443], [-10.382, 2.781, 14.038], [-7.841, 2.779, 14.039], [-4.672, 2.807, 14.407], [-1.391, 2.81, 14.408], [-11.607, 1.552, 15.734], [-6.61, 1.543, 15.728], [-3.035, 1.646, 15.891], [-3.032, 4.592, 16.141], [-11.416, 4.512, 15.804], [-6.807, 4.504, 15.804], [-9.111, 2.873, 16.594], [-5.002, 3.122, 17.201], [-1.061, 3.126, 17.202], [-9.109, 6.004, 16.041], [-4.956, 6.111, 17.494], [-1.11, 6.116, 17.494], [-10.824, 5.427, 18.131], [-3.032, 4.968, 18.891], [-7.394, 5.421, 18.134], [-10.959, 2.374, 18.527], [-3.033, 2.072, 18.785], [-7.262, 2.374, 18.522], [-9.114, 4.184, 19.72], [-0.706, 4.142, 19.719], [-5.358, 4.14, 19.719], [-9.11, 1.405, 20.217], [-0.839, 1.321, 20.12], [-5.23, 1.32, 20.116], [-11.07, 5.695, 21.235], [-3.035, 5.947, 21.29], [-7.154, 5.693, 21.232], [-11.106, 2.824, 21.392], [-3.036, 2.964, 21.378], [-7.118, 2.825, 21.389], [-9.113, 4.32, 22.464], [-0.999, 4.357, 22.417], [-5.072, 4.357, 22.416], [-9.109, 1.232, 22.906], [-0.98, 1.247, 22.856], [-5.093, 1.243, 22.85], [-11.139, 2.374, 24.08], [-3.04, 2.363, 24.011], [-7.078, 2.381, 24.076], [-11.141, 5.277, 24.055], [-3.038, 5.258, 24.018], [-7.082, 5.274, 24.055], [-9.11, 3.497, 25.257], [-1.03, 3.495, 25.232], [-5.044, 3.495, 25.243], [-9.099, 6.177, 25.666], [-1.03, 6.181, 25.643], [-5.051, 6.186, 25.638], [-11.144, 1.844, 26.738], [-3.042, 1.881, 26.718], [-7.077, 1.866, 26.736], [-11.144, 4.765, 26.858], [-3.051, 4.777, 26.87], [-7.064, 4.766, 26.882], [-9.122, 3.258, 27.938], [-1.006, 3.263, 27.926], [-5.054, 3.304, 27.979], [-9.063, 6.383, 28.366], [-1.06, 6.388, 28.352], [-5.058, 6.439, 28.342], [-11.144, 5.364, 29.485], [-3.08, 5.293, 29.569], [-7.035, 5.29, 29.573], [-11.141, 2.272, 29.6], [-3.055, 2.338, 29.554], [-7.063, 2.344, 29.554]]}, "structure_relaxed_in_r2scan": {"lattice_angstrom": [[0.0, 5.808, 0.0], [-12.153, 0.0, 0.0], [2.531, -0.079, 48.4]], "species": ["Rh", "Rh", "Rh", "Hf", "Hf", "Hf", "Rh", "Rh", "Rh", "Rh", "Rh", "Rh", "Ga", "Ga", "Ga", "Ga", "Hf", "Hf", "Hf", "O", "O", "Hf", "Hf", "O", "O", "O", "O", "O", "O", "O", "O", "O", "O", "O", "O", "O", "O", "Ga", "Ga", "Ga", "Ga", "Ga", "Ga", "Ga", "Ga", "O", "O", "O", "O", "O", "O", "O", "O", "Ga", "Ga", "Ga", "Ga", "Ga", "Ga", "Ga", "Ga", "O", "O", "O", "O", "O", "O", "O", "O", "O", "O", "O", "O", "O", "O", "O", "O", "Ga", "Ga", "Ga", "Ga", "Ga", "Ga", "Ga", "Ga", "O", "O", "O", "O", "O", "O", "O", "O", "Ga", "Ga", "Ga", "Ga", "Ga", "Ga", "Ga", "Ga", "O", "O", "O", "O", "O", "O", "O", "O", "O", "O", "O", "O", "O", "O", "O", "O", "Ga", "Ga", "Ga", "Ga", "Ga", "Ga", "Ga", "Ga", "O", "O", "O", "O", "O", "O", "O", "O", "Ga", "Ga", "Ga", "Ga", "Ga", "Ga", "Ga", "Ga", "O", "O", "O", "O", "O", "O", "O", "O", "O", "O", "O", "O", "O", "O", "O", "O", "Ga", "Ga", "Ga", "Ga", "Ga", "Ga", "Ga", "Ga", "O", "O", "O", "O", "O", "O", "O", "O", "Ga", "Ga", "Ga", "Ga", "Ga", "Ga", "Ga", "Ga", "O", "O", "O", "O", "O", "O", "O", "O", "O", "O", "O", "O", "O", "O", "O", "O", "Hf", "Hf", "Hf", "Hf", "Ga", "Ga", "Ga", "Ga", "Rh", "Rh", "Rh", "Rh", "Rh", "Rh", "Hf", "Hf", "Hf", "Rh", "Rh", "Rh", "Hf", "Hf", "Hf", "Rh", "Rh", "Rh", "Rh", "Rh", "Rh", "Hf", "Hf", "Hf", "Rh", "Rh", "Rh", "Rh", "Rh", "Rh", "Hf", "Hf", "Hf", "Rh", "Rh", "Rh", "Hf", "Hf", "Hf", "Rh", "Rh", "Rh", "Rh", "Rh", "Rh", "Hf", "Hf", "Hf", "Rh", "Rh", "Rh", "Rh", "Rh", "Rh", "Hf", "Hf", "Hf", "Rh", "Rh", "Rh", "Hf", "Hf", "Hf", "Rh", "Rh", "Rh"], "cartesian_positions_angstrom": [[-3.478, 4.095, -17.971], [-11.706, 4.107, -17.968], [-7.589, 4.264, -17.677], [-7.589, 1.547, -17.252], [-11.548, 1.492, -17.105], [-3.634, 1.49, -17.098], [-5.67, -0.059, -16.173], [-9.51, -0.055, -16.175], [-1.51, 0.022, -16.235], [-5.695, 3.056, -16.046], [-9.477, 3.062, -16.04], [-1.515, 2.802, -16.003], [-3.565, 4.356, -15.648], [-11.612, 4.348, -15.644], [-5.87, 1.536, -14.271], [-9.321, 1.535, -14.269], [-7.597, 4.286, -13.71], [-1.518, 4.385, -13.744], [-1.52, 1.491, -13.378], [-6.155, 5.718, -13.21], [-9.034, 5.719, -13.204], [-4.492, 4.518, -13.114], [-10.699, 4.522, -13.106], [-2.925, 0.028, -13.008], [-0.111, 0.03, -13.008], [-6.096, 3.016, -12.854], [-9.098, 3.016, -12.853], [-2.943, 3.013, -12.817], [-0.094, 3.014, -12.815], [-7.596, 4.189, -11.018], [-1.52, 1.57, -11.024], [-4.52, 4.331, -11.012], [-1.52, 4.19, -10.884], [-10.672, 4.331, -11.008], [-7.596, 1.557, -10.9], [-4.552, 1.687, -10.889], [-10.64, 1.687, -10.888], [-6.136, 2.797, -10.858], [-9.055, 2.796, -10.856], [-3.023, 2.899, -10.799], [-0.017, 2.898, -10.798], [-7.596, 5.75, -10.033], [-1.52, -0.01, -10.014], [-4.555, 0.094, -9.969], [-10.638, 0.096, -9.966], [-3.028, 0.063, -8.963], [-6.083, 0.015, -8.973], [-0.013, 0.064, -8.962], [-9.108, 0.015, -8.972], [-6.076, 2.931, -8.906], [-9.116, 2.931, -8.905], [-3.035, 2.916, -8.873], [-0.004, 2.915, -8.872], [-4.568, 2.936, -7.854], [-10.624, 2.936, -7.854], [-7.596, 2.926, -7.867], [-1.52, 2.941, -7.829], [-3.041, 5.75, -7.027], [-6.083, 5.738, -7.034], [-9.109, 5.738, -7.033], [0.0, 5.75, -7.026], [-10.636, 4.539, -6.96], [-4.556, 4.538, -6.96], [-1.52, 4.546, -6.948], [-7.596, 4.525, -6.959], [-4.565, 1.344, -6.88], [-10.629, 1.343, -6.88], [-7.596, 1.341, -6.88], [-1.52, 1.347, -6.865], [-3.041, 0.162, -5.036], [0.004, 0.162, -5.036], [-9.114, 0.16, -5.04], [-6.076, 0.16, -5.04], [-3.038, 2.77, -4.931], [0.0, 2.77, -4.931], [-9.115, 2.77, -4.931], [-6.076, 2.77, -4.931], [-1.519, 1.561, -4.864], [-10.634, 1.561, -4.864], [-7.596, 1.561, -4.864], [-4.557, 1.561, -4.864], [-3.038, 4.38, -4.054], [0.0, 4.38, -4.054], [-9.115, 4.38, -4.054], [-6.076, 4.38, -4.054], [-1.519, 4.423, -3.02], [-10.634, 4.423, -3.02], [-7.596, 4.423, -3.02], [-4.557, 4.423, -3.02], [-1.519, 1.426, -2.931], [-10.634, 1.426, -2.931], [-7.596, 1.426, -2.931], [-4.557, 1.426, -2.931], [0.0, 1.469, -1.897], [-9.115, 1.469, -1.897], [-6.076, 1.469, -1.897], [-3.038, 1.469, -1.897], [-1.519, 4.288, -1.087], [-10.634, 4.288, -1.087], [-7.596, 4.288, -1.087], [-4.557, 4.288, -1.087], [0.0, 3.079, -1.02], [-9.115, 3.079, -1.02], [-6.076, 3.079, -1.02], [-3.038, 3.079, -1.02], [0.0, 5.69, -0.913], [-9.115, 5.69, -0.913], [-6.076, 5.69, -0.913], [-3.038, 5.69, -0.913], [-1.519, 4.504, 0.913], [-10.634, 4.504, 0.913], [-7.596, 4.504, 0.913], [-4.557, 4.504, 0.913], [-1.519, 1.308, 1.02], [-10.634, 1.308, 1.02], [-7.596, 1.308, 1.02], [-4.557, 1.308, 1.02], [0.0, 0.099, 1.087], [-9.115, 0.099, 1.087], [-6.076, 0.099, 1.087], [-3.038, 0.099, 1.087], [-1.519, 2.918, 1.897], [-10.634, 2.918, 1.897], [-7.596, 2.918, 1.897], [-4.557, 2.918, 1.897], [0.0, 2.961, 2.931], [-9.115, 2.961, 2.931], [-6.076, 2.961, 2.931], [-3.038, 2.961, 2.931], [0.0, 5.772, 3.02], [-9.115, 5.772, 3.02], [-6.076, 5.772, 3.02], [-3.038, 5.772, 3.02], [-10.634, 0.006, 4.054], [-7.596, 0.006, 4.054], [-4.557, 0.006, 4.054], [-1.519, 0.006, 4.054], [0.0, 2.826, 4.864], [-9.115, 2.826, 4.864], [-6.076, 2.826, 4.864], [-3.038, 2.826, 4.864], [-10.634, 1.616, 4.931], [-7.596, 1.616, 4.931], [-4.557, 1.616, 4.931], [-1.519, 1.616, 4.931], [-10.635, 4.221, 5.026], [-7.594, 4.221, 5.026], [-4.556, 4.222, 5.028], [-1.521, 4.222, 5.028], [-9.114, 3.044, 6.872], [-0.008, 3.046, 6.872], [-3.037, 3.049, 6.879], [-6.068, 3.046, 6.872], [-9.114, 5.647, 6.932], [-0.01, 5.662, 6.929], [-3.038, 5.665, 6.94], [-6.066, 5.662, 6.929], [-10.645, 4.454, 7.023], [-7.583, 4.455, 7.023], [-4.551, 4.455, 7.042], [-1.525, 4.456, 7.042], [-9.114, 1.442, 7.824], [-0.014, 1.45, 7.841], [-6.062, 1.45, 7.841], [-3.038, 1.454, 7.852], [-10.636, 1.428, 8.857], [-7.593, 1.428, 8.858], [-4.552, 1.452, 8.889], [-1.523, 1.452, 8.889], [-10.658, 4.359, 8.95], [-7.57, 4.359, 8.95], [-4.549, 4.39, 8.985], [-1.526, 4.389, 8.986], [-6.071, 4.385, 10.026], [-0.004, 4.385, 10.026], [-9.114, 4.332, 9.935], [-3.038, 4.402, 10.039], [-10.64, 1.552, 10.779], [-7.588, 1.551, 10.78], [-4.553, 1.581, 10.835], [-1.522, 1.581, 10.835], [-9.114, 2.729, 10.826], [-6.078, 2.755, 10.867], [0.003, 2.755, 10.866], [-3.038, 2.775, 10.896], [-9.114, 0.066, 10.969], [-6.052, 0.145, 11.038], [-0.023, 0.146, 11.038], [-3.037, 0.144, 11.096], [-10.536, 1.315, 12.742], [-7.692, 1.314, 12.742], [-4.584, 1.421, 12.854], [-1.492, 1.422, 12.854], [-7.494, 4.402, 12.904], [-10.734, 4.403, 12.904], [-1.523, 4.508, 13.32], [-4.55, 4.507, 13.319], [-6.093, 5.866, 13.358], [-12.134, 5.868, 13.357], [-9.114, -0.257, 13.166], [-3.037, 5.889, 13.426], [-10.41, 2.792, 14.026], [-7.818, 2.791, 14.028], [-4.674, 2.832, 14.38], [-1.4, 2.832, 14.38], [-11.672, 1.532, 15.678], [-6.555, 1.527, 15.678], [-3.036, 1.563, 15.806], [-3.039, 4.562, 16.086], [-11.451, 4.47, 15.752], [-6.778, 4.467, 15.752], [-9.116, 2.914, 16.545], [-4.994, 3.098, 17.155], [-1.081, 3.101, 17.156], [-9.116, 6.051, 15.989], [-4.906, 6.089, 17.439], [-1.168, 6.091, 17.442], [-10.862, 5.458, 18.044], [-3.038, 4.889, 18.918], [-7.369, 5.46, 18.042], [-10.964, 2.393, 18.467], [-3.037, 2.034, 18.706], [-7.267, 2.395, 18.463], [-9.115, 4.214, 19.618], [-0.695, 4.153, 19.678], [-5.382, 4.151, 19.672], [-9.115, 1.38, 20.172], [-0.866, 1.32, 20.072], [-5.208, 1.32, 20.067], [-11.07, 5.691, 21.171], [-3.036, 5.912, 21.243], [-7.158, 5.688, 21.165], [-11.102, 2.82, 21.332], [-3.038, 2.952, 21.313], [-7.124, 2.816, 21.326], [-9.113, 4.311, 22.405], [-0.986, 4.337, 22.375], [-5.088, 4.336, 22.368], [-9.105, 1.222, 22.854], [-0.977, 1.226, 22.807], [-5.106, 1.216, 22.799], [-11.137, 2.365, 24.02], [-3.051, 2.351, 23.939], [-7.075, 2.378, 24.026], [-11.137, 5.28, 24.01], [-3.042, 5.238, 23.964], [-7.083, 5.267, 24.006], [-9.11, 3.501, 25.189], [-1.036, 3.493, 25.16], [-5.039, 3.496, 25.195], [-9.087, 6.189, 25.608], [-1.044, 6.188, 25.583], [-5.055, 6.19, 25.596], [-11.146, 1.843, 26.67], [-3.05, 1.878, 26.657], [-7.062, 1.87, 26.686], [-11.145, 4.766, 26.805], [-3.052, 4.779, 26.829], [-7.064, 4.764, 26.841], [-9.118, 3.277, 27.86], [-1.014, 3.282, 27.848], [-5.053, 3.306, 27.946], [-9.064, 6.399, 28.299], [-1.06, 6.4, 28.284], [-5.056, 6.406, 28.32], [-11.143, 5.372, 29.404], [-3.043, 5.288, 29.528], [-7.071, 5.286, 29.526], [-11.139, 2.22, 29.553], [-3.028, 2.328, 29.521], [-7.089, 2.332, 29.527]]}}, {"contact_face": "(010)", "contact_strains_percent": [6.8, 4.1], "area_angstrom2": 52.9, "formula": "Ga53Hf26O84Rh36", "electron_barrier_eV": 0.28, "hole_barrier_eV": 3.91, "interface_energy_J_per_m2": -1.73, "k_mesh": [6, 4, 1], "largest_force_eV_per_angstrom": 0.072, "relaxation_settled": true, "thickest_mixed_layer_angstrom": 2.4, "contact_atoms": 62, "contact_atoms_over_3.6_angstrom_from_the_semiconductors": 40, "structure_from_the_learned_potential": {"lattice_angstrom": [[0.0, 5.808, 0.0], [-9.115, 0.0, 0.0], [-0.687, -0.332, 48.383]], "species": ["Rh", "Rh", "Rh", "Rh", "Hf", "Hf", "Rh", "Rh", "Ga", "Ga", "O", "O", "Hf", "O", "Hf", "Hf", "O", "O", "O", "O", "O", "O", "O", "O", "Ga", "Ga", "Ga", "O", "Ga", "Ga", "Ga", "O", "O", "O", "O", "O", "O", "Ga", "Ga", "Ga", "Ga", "Ga", "Ga", "O", "O", "O", "O", "O", "O", "O", "O", "O", "O", "O", "O", "Ga", "Ga", "Ga", "Ga", "Ga", "Ga", "O", "O", "O", "O", "O", "O", "Ga", "Ga", "Ga", "Ga", "Ga", "Ga", "O", "O", "O", "O", "O", "O", "O", "O", "O", "O", "O", "O", "Ga", "Ga", "Ga", "Ga", "Ga", "Ga", "O", "O", "O", "O", "O", "O", "Ga", "Ga", "Ga", "Ga", "Ga", "Ga", "O", "O", "O", "O", "O", "O", "O", "O", "O", "O", "O", "O", "Ga", "Ga", "Ga", "Ga", "Ga", "Ga", "O", "O", "O", "O", "O", "O", "Ga", "Ga", "Ga", "Ga", "Ga", "Ga", "O", "O", "O", "O", "O", "O", "O", "O", "O", "O", "O", "Hf", "O", "Hf", "Hf", "Ga", "Ga", "Ga", "Rh", "Rh", "Rh", "Rh", "Hf", "Hf", "Rh", "Rh", "Rh", "Rh", "Hf", "Hf", "Rh", "Rh", "Hf", "Hf", "Rh", "Rh", "Rh", "Rh", "Hf", "Hf", "Rh", "Rh", "Rh", "Rh", "Hf", "Hf", "Rh", "Rh", "Hf", "Hf", "Rh", "Rh", "Rh", "Rh", "Hf", "Hf", "Rh", "Rh", "Rh", "Rh", "Hf", "Hf", "Rh", "Rh", "Hf", "Hf"], "cartesian_positions_angstrom": [[-7.587, 0.588, -17.659], [-3.041, 1.113, -17.016], [-3.028, 3.964, -17.021], [-7.588, 3.728, -17.111], [-5.344, 5.251, -16.258], [-0.732, 5.257, -16.261], [-5.218, 2.505, -15.736], [-0.854, 2.492, -15.739], [-7.592, 1.698, -15.601], [-3.037, 1.638, -14.573], [-0.068, 5.303, -14.267], [-6.01, 5.309, -14.262], [-7.594, 3.895, -14.025], [-3.036, 5.723, -13.5], [-1.487, 4.354, -13.152], [-4.588, 4.347, -13.161], [-3.032, 2.99, -12.97], [-9.053, 3.09, -12.851], [-6.136, 3.09, -12.848], [-1.57, 4.373, -11.106], [-4.497, 4.366, -11.11], [-1.505, 1.647, -10.971], [-4.572, 1.643, -10.974], [-7.596, 1.47, -10.971], [-9.016, 2.756, -10.874], [-6.176, 2.752, -10.873], [-3.041, 2.777, -10.817], [-7.595, 4.142, -10.926], [-1.515, 0.077, -9.984], [-4.558, 0.071, -9.988], [-7.594, 5.714, -9.984], [-3.038, 0.068, -8.992], [-0.01, 0.014, -8.982], [-6.063, 0.01, -8.985], [-3.039, 2.961, -8.931], [-0.013, 2.892, -8.94], [-6.065, 2.891, -8.94], [-7.596, 2.909, -7.885], [-4.565, 2.926, -7.857], [-1.513, 2.927, -7.857], [-3.039, 5.742, -7.022], [0.0, 5.734, -7.027], [-6.078, 5.734, -7.028], [-7.596, 4.521, -7.015], [-4.554, 4.532, -6.99], [-1.524, 4.532, -6.99], [-4.551, 1.34, -6.901], [-1.526, 1.34, -6.901], [-7.596, 1.332, -6.905], [-3.038, 0.155, -5.061], [0.002, 0.152, -5.064], [-6.077, 0.152, -5.065], [-3.038, 2.77, -4.931], [0.0, 2.77, -4.931], [-6.076, 2.77, -4.931], [-1.519, 1.561, -4.864], [-7.596, 1.561, -4.864], [-4.557, 1.561, -4.864], [-3.038, 4.38, -4.054], [0.0, 4.38, -4.054], [-6.076, 4.38, -4.054], [-1.519, 4.423, -3.02], [-7.596, 4.423, -3.02], [-4.557, 4.423, -3.02], [-1.519, 1.426, -2.931], [-7.596, 1.426, -2.931], [-4.557, 1.426, -2.931], [0.0, 1.469, -1.897], [-6.076, 1.469, -1.897], [-3.038, 1.469, -1.897], [-1.519, 4.288, -1.087], [-7.596, 4.288, -1.087], [-4.557, 4.288, -1.087], [0.0, 3.079, -1.02], [-6.076, 3.079, -1.02], [-3.038, 3.079, -1.02], [0.0, 5.69, -0.913], [-6.076, 5.69, -0.913], [-3.038, 5.69, -0.913], [-1.519, 4.504, 0.913], [-7.596, 4.504, 0.913], [-4.557, 4.504, 0.913], [-1.519, 1.308, 1.02], [-7.596, 1.308, 1.02], [-4.557, 1.308, 1.02], [0.0, 0.099, 1.087], [-6.076, 0.099, 1.087], [-3.038, 0.099, 1.087], [-1.519, 2.918, 1.897], [-7.596, 2.918, 1.897], [-4.557, 2.918, 1.897], [0.0, 2.961, 2.931], [-6.076, 2.961, 2.931], [-3.038, 2.961, 2.931], [0.0, 5.772, 3.02], [-6.076, 5.772, 3.02], [-3.038, 5.772, 3.02], [-7.596, 0.006, 4.054], [-4.557, 0.006, 4.054], [-1.519, 0.006, 4.054], [0.0, 2.826, 4.864], [-6.076, 2.826, 4.864], [-3.038, 2.826, 4.864], [-7.596, 1.616, 4.931], [-4.557, 1.616, 4.931], [-1.519, 1.616, 4.931], [-7.59, 4.232, 5.066], [-4.563, 4.232, 5.065], [-1.519, 4.234, 5.065], [-0.004, 3.052, 6.898], [-3.029, 3.053, 6.896], [-6.075, 3.04, 6.92], [-0.002, 5.676, 6.979], [-3.032, 5.676, 6.975], [-6.076, 5.64, 7.018], [-7.614, 4.454, 7.02], [-4.537, 4.455, 7.019], [-1.519, 4.465, 7.044], [-3.029, 1.47, 7.857], [-9.12, 1.47, 7.859], [-6.073, 1.446, 7.862], [-1.518, 1.481, 8.928], [-7.6, 1.441, 8.927], [-4.548, 1.443, 8.926], [-4.499, 4.34, 8.971], [-7.652, 4.34, 8.976], [-1.521, 4.418, 9.021], [-6.073, 4.257, 9.848], [-3.025, 4.441, 10.068], [-0.016, 4.438, 10.065], [-1.527, 1.604, 10.852], [-7.659, 1.635, 10.826], [-4.492, 1.622, 10.83], [-6.073, 2.737, 10.906], [-0.023, 2.823, 10.966], [-3.024, 2.826, 10.967], [-6.067, -0.025, 10.945], [-0.009, 0.185, 11.115], [-3.034, 0.187, 11.115], [-7.462, 1.311, 12.821], [-4.677, 1.313, 12.846], [-1.529, 1.421, 12.901], [-7.729, 4.414, 13.104], [-4.404, 4.428, 13.125], [-6.071, 5.517, 12.898], [-1.523, 4.565, 13.502], [-3.067, 0.132, 13.524], [-9.085, 0.12, 13.471], [-7.349, 2.796, 14.226], [-4.771, 2.833, 14.232], [-1.511, 2.776, 14.356], [-8.802, 1.713, 15.784], [-3.367, 1.771, 15.826], [-8.428, 4.602, 15.951], [-3.737, 4.72, 16.102], [-6.022, 3.383, 16.804], [-1.492, 3.398, 17.062], [-5.899, 0.724, 17.184], [-1.546, 0.518, 17.363], [-3.783, 2.541, 18.474], [-8.241, 2.58, 18.399], [-3.765, 5.416, 18.566], [-8.249, 5.578, 18.245], [-1.273, 4.398, 19.484], [-6.135, 4.386, 19.36], [-1.411, 1.68, 19.865], [-6.038, 1.719, 19.803], [-3.716, 0.727, 20.925], [-8.259, 0.359, 20.82], [-3.726, 3.65, 20.969], [-8.266, 3.268, 21.118], [-1.396, 4.619, 22.052], [-6.028, 4.635, 22.001], [-1.254, 1.483, 22.493], [-6.144, 1.506, 22.464], [-3.712, 5.419, 23.452], [-8.25, 5.461, 23.543], [-3.708, 2.435, 23.258], [-8.254, 2.61, 23.685], [-1.625, 3.562, 24.522], [-5.792, 3.586, 24.504], [-1.487, 0.444, 25.016], [-5.928, 0.456, 25.001], [-3.714, 1.894, 25.921], [-8.272, 1.434, 25.996], [-3.713, 4.801, 26.25], [-8.27, 4.266, 25.978], [-1.511, 3.381, 27.119], [-5.918, 3.381, 27.108], [-1.725, 0.7, 27.62], [-5.71, 0.698, 27.612], [-3.72, 2.569, 28.721], [-8.27, 2.572, 28.522], [-3.717, 5.316, 29.034], [-8.273, 5.604, 28.124], [-1.18, 4.448, 29.56], [-6.248, 4.449, 29.559], [-1.407, 1.826, 30.115], [-6.033, 1.826, 30.112]]}, "structure_relaxed_in_r2scan": {"lattice_angstrom": [[0.0, 5.808, 0.0], [-9.115, 0.0, 0.0], [-0.681, -0.455, 48.396]], "species": ["Rh", "Rh", "Rh", "Rh", "Hf", "Hf", "Rh", "Rh", "Ga", "Ga", "O", "O", "Hf", "O", "Hf", "Hf", "O", "O", "O", "O", "O", "O", "O", "O", "Ga", "Ga", "Ga", "O", "Ga", "Ga", "Ga", "O", "O", "O", "O", "O", "O", "Ga", "Ga", "Ga", "Ga", "Ga", "Ga", "O", "O", "O", "O", "O", "O", "O", "O", "O", "O", "O", "O", "Ga", "Ga", "Ga", "Ga", "Ga", "Ga", "O", "O", "O", "O", "O", "O", "Ga", "Ga", "Ga", "Ga", "Ga", "Ga", "O", "O", "O", "O", "O", "O", "O", "O", "O", "O", "O", "O", "Ga", "Ga", "Ga", "Ga", "Ga", "Ga", "O", "O", "O", "O", "O", "O", "Ga", "Ga", "Ga", "Ga", "Ga", "Ga", "O", "O", "O", "O", "O", "O", "O", "O", "O", "O", "O", "O", "Ga", "Ga", "Ga", "Ga", "Ga", "Ga", "O", "O", "O", "O", "O", "O", "Ga", "Ga", "Ga", "Ga", "Ga", "Ga", "O", "O", "O", "O", "O", "O", "O", "O", "O", "O", "O", "Hf", "O", "Hf", "Hf", "Ga", "Ga", "Ga", "Rh", "Rh", "Rh", "Rh", "Hf", "Hf", "Rh", "Rh", "Rh", "Rh", "Hf", "Hf", "Rh", "Rh", "Hf", "Hf", "Rh", "Rh", "Rh", "Rh", "Hf", "Hf", "Rh", "Rh", "Rh", "Rh", "Hf", "Hf", "Rh", "Rh", "Hf", "Hf", "Rh", "Rh", "Rh", "Rh", "Hf", "Hf", "Rh", "Rh", "Rh", "Rh", "Hf", "Hf", "Rh", "Rh", "Hf", "Hf"], "cartesian_positions_angstrom": [[-7.591, 0.655, -17.643], [-3.037, 1.187, -17.058], [-3.037, 4.016, -17.07], [-7.595, 3.803, -17.134], [-5.338, 5.322, -16.272], [-0.737, 5.322, -16.272], [-5.233, 2.517, -15.728], [-0.845, 2.52, -15.725], [-7.597, 1.797, -15.626], [-3.039, 1.655, -14.624], [-0.083, 5.292, -14.291], [-5.992, 5.291, -14.292], [-7.596, 3.932, -14.047], [-3.038, 5.664, -13.476], [-1.488, 4.313, -13.204], [-4.588, 4.312, -13.204], [-3.038, 2.946, -12.964], [-9.005, 3.152, -12.778], [-6.187, 3.152, -12.778], [-1.578, 4.356, -11.094], [-4.497, 4.356, -11.095], [-1.502, 1.668, -10.919], [-4.574, 1.668, -10.92], [-7.596, 1.497, -10.901], [-9.018, 2.792, -10.863], [-6.173, 2.791, -10.863], [-3.038, 2.812, -10.834], [-7.595, 4.15, -10.788], [-1.524, 0.069, -9.997], [-4.552, 0.068, -9.997], [-7.595, 5.748, -9.932], [-3.038, 0.057, -8.969], [-0.033, 0.019, -8.946], [-6.043, 0.019, -8.946], [-3.038, 2.96, -8.91], [-0.018, 2.892, -8.896], [-6.057, 2.891, -8.896], [-7.595, 2.924, -7.882], [-4.555, 2.932, -7.851], [-1.52, 2.932, -7.851], [-3.037, 5.74, -7.023], [-0.004, 5.736, -7.022], [-6.071, 5.736, -7.022], [-7.595, 4.528, -6.975], [-4.549, 4.528, -6.941], [-1.526, 4.528, -6.941], [-4.544, 1.341, -6.869], [-1.531, 1.341, -6.869], [-7.595, 1.338, -6.879], [-3.038, 0.163, -5.027], [0.002, 0.161, -5.033], [-6.078, 0.161, -5.033], [-3.038, 2.77, -4.931], [0.0, 2.77, -4.931], [-6.076, 2.77, -4.931], [-1.519, 1.561, -4.864], [-7.596, 1.561, -4.864], [-4.557, 1.561, -4.864], [-3.038, 4.38, -4.054], [0.0, 4.38, -4.054], [-6.076, 4.38, -4.054], [-1.519, 4.423, -3.02], [-7.596, 4.423, -3.02], [-4.557, 4.423, -3.02], [-1.519, 1.426, -2.931], [-7.596, 1.426, -2.931], [-4.557, 1.426, -2.931], [0.0, 1.469, -1.897], [-6.076, 1.469, -1.897], [-3.038, 1.469, -1.897], [-1.519, 4.288, -1.087], [-7.596, 4.288, -1.087], [-4.557, 4.288, -1.087], [0.0, 3.079, -1.02], [-6.076, 3.079, -1.02], [-3.038, 3.079, -1.02], [0.0, 5.69, -0.913], [-6.076, 5.69, -0.913], [-3.038, 5.69, -0.913], [-1.519, 4.504, 0.913], [-7.596, 4.504, 0.913], [-4.557, 4.504, 0.913], [-1.519, 1.308, 1.02], [-7.596, 1.308, 1.02], [-4.557, 1.308, 1.02], [0.0, 0.099, 1.087], [-6.076, 0.099, 1.087], [-3.038, 0.099, 1.087], [-1.519, 2.918, 1.897], [-7.596, 2.918, 1.897], [-4.557, 2.918, 1.897], [0.0, 2.961, 2.931], [-6.076, 2.961, 2.931], [-3.038, 2.961, 2.931], [0.0, 5.772, 3.02], [-6.076, 5.772, 3.02], [-3.038, 5.772, 3.02], [-7.596, 0.006, 4.054], [-4.557, 0.006, 4.054], [-1.519, 0.006, 4.054], [0.0, 2.826, 4.864], [-6.076, 2.826, 4.864], [-3.038, 2.826, 4.864], [-7.596, 1.616, 4.931], [-4.557, 1.616, 4.931], [-1.519, 1.616, 4.931], [-7.591, 4.223, 5.031], [-4.561, 4.223, 5.031], [-1.518, 4.225, 5.032], [-0.004, 3.049, 6.871], [-3.033, 3.049, 6.87], [-6.078, 3.037, 6.886], [-0.002, 5.673, 6.937], [-3.034, 5.673, 6.935], [-6.077, 5.646, 6.964], [-7.611, 4.454, 7.017], [-4.541, 4.455, 7.016], [-1.518, 4.463, 7.041], [-3.031, 1.46, 7.852], [-9.121, 1.46, 7.853], [-6.076, 1.44, 7.858], [-1.519, 1.478, 8.894], [-7.601, 1.442, 8.896], [-4.552, 1.445, 8.893], [-4.511, 4.343, 8.942], [-7.638, 4.344, 8.948], [-1.518, 4.408, 8.983], [-6.072, 4.258, 9.863], [-3.026, 4.427, 10.044], [-0.012, 4.424, 10.044], [-1.526, 1.566, 10.856], [-7.662, 1.607, 10.828], [-4.487, 1.593, 10.83], [-6.071, 2.711, 10.856], [-0.027, 2.803, 10.911], [-3.018, 2.808, 10.912], [-6.063, -0.007, 10.922], [-0.007, 0.184, 11.05], [-3.031, 0.189, 11.036], [-7.487, 1.326, 12.802], [-4.651, 1.326, 12.821], [-1.529, 1.397, 12.878], [-7.709, 4.417, 13.031], [-4.424, 4.442, 13.064], [-6.075, 5.546, 12.906], [-1.53, 4.557, 13.483], [-3.072, 0.124, 13.587], [-9.084, 0.098, 13.517], [-7.384, 2.828, 14.221], [-4.758, 2.87, 14.211], [-1.53, 2.77, 14.336], [-8.85, 1.699, 15.75], [-3.342, 1.786, 15.779], [-8.415, 4.619, 15.939], [-3.759, 4.721, 16.108], [-6.043, 3.342, 16.761], [-1.493, 3.421, 17.039], [-5.868, 0.721, 17.165], [-1.574, 0.542, 17.358], [-3.792, 2.466, 18.454], [-8.24, 2.613, 18.373], [-3.771, 5.362, 18.59], [-8.253, 5.654, 18.208], [-1.268, 4.406, 19.482], [-6.158, 4.369, 19.34], [-1.441, 1.696, 19.844], [-6.034, 1.706, 19.794], [-3.718, 0.668, 20.938], [-8.259, 0.286, 20.801], [-3.725, 3.594, 20.943], [-8.272, 3.223, 21.089], [-1.417, 4.619, 22.035], [-6.007, 4.615, 21.973], [-1.215, 1.483, 22.458], [-6.199, 1.484, 22.433], [-3.717, 5.332, 23.444], [-8.257, 5.55, 23.539], [-3.71, 2.321, 23.208], [-8.257, 2.725, 23.689], [-1.668, 3.574, 24.513], [-5.752, 3.575, 24.497], [-1.465, 0.453, 25.008], [-5.949, 0.451, 24.993], [-3.715, 1.925, 25.897], [-8.265, 1.502, 25.988], [-3.713, 4.834, 26.23], [-8.268, 4.328, 25.965], [-1.511, 3.378, 27.104], [-5.919, 3.377, 27.093], [-1.767, 0.682, 27.602], [-5.668, 0.681, 27.596], [-3.718, 2.447, 28.702], [-8.273, 2.639, 28.511], [-3.717, 5.182, 29.102], [-8.274, 5.709, 28.092], [-1.152, 4.444, 29.56], [-6.281, 4.441, 29.557], [-1.42, 1.807, 30.109], [-6.013, 1.806, 30.106]]}}], "notes_on_the_results": {"notes": ["in cells 1 and 2 one or more of the contact's atoms have at least four O neighbours, as in their oxide, which the mixed layer's thickness can miss; the barrier is that of this reacted interface", "in cell 2 the two interfaces together hold much more O than the semiconductor's formula gives, as the search could add and remove atoms; a real contact with less O to draw on could have another barrier", "at electron barriers under 0.31 eV the Fermi level is inside r²SCAN's own conduction band, whose electrons may hold the barrier up", "in all of its cells the two crystals have mixed, so the interface isn't abrupt: the barrier there is that of the mixed layer found, and not of the contact's own crystal and face, and the interface energy includes the heat of that reaction, as far as this thin cell and short search let it go", "the search could add or remove atoms at the chemical potentials given, as if from a reservoir, and the interface energy includes what that gained; had the two crystals been their only source, with pure elements left over, the same cells would give 0.28 J/m², or less if those elements reacted in turn", "the valence edge is the highest level on the k-mesh, without spin–orbit coupling, so the gap and the hole barrier may be a little over this method's converged values"]}, "run_times": ["structure search with the learned potential PET-MAD, 3 runs (199 to 271 atoms): 945 to 1,466 s each on 16 vCPUs (AMD EPYC).", "r²SCAN relaxation (271 atoms): 481 s on 60 vCPUs (Intel Xeon).", "r²SCAN single point (271 atoms): 1,512 s on 60 vCPUs (AMD EPYC).", "r²SCAN relaxation (199 atoms): 427 s on 16 vCPUs (AMD EPYC).", "r²SCAN single point (199 atoms): 460 s on 60 vCPUs (Intel Xeon)."]}